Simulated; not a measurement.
{"formula": "SrTe3O8", "space_group": "C2/c", "property": "electric field gradients and quadrupole couplings", "method": {"name": "r²SCAN", "program": "dft", "known_error": "In our tests on 74 crystals, 83 quadrupole couplings of various elements lay typically 10% from the measured ones, and within 25% four times in five, though small ones can be far off."}, "notes": ["The gradients are for atoms at rest. Vzz is the tensor's principal value of largest size. A coupling is the size of eQVzz/h, for the isotope's tabulated quadrupole moment Q (Stone, IAEA, INDC(NDS)-0833, 2021). A site's number counts its element's sites in the structure's order.", "Spin–orbit coupling is left out, which can move the gradients at and beside Te. In our tests it moved some heavy elements' by next to nothing, and Bi's in Bi₂Se₃ by over half.", "The remaining notes are on the crystal's structure and ground state.", "The gap in r²SCAN is typically 20 to 30% too narrow, by our tests."], "values": {"sites": {"Sr": {"Vzz_1e21_V_per_m2": 5.23, "asymmetry": 0.41, "isotope": "87Sr", "quadrupole_coupling_size_MHz": 38.5, "highest_NQR_line_MHz": 6.34}, "Te1": {"Vzz_1e21_V_per_m2": -24.8, "asymmetry": 0.69}, "Te2": {"Vzz_1e21_V_per_m2": -49.3, "asymmetry": 0.01}, "O1": {"Vzz_1e21_V_per_m2": 11.0, "asymmetry": 0.61, "Vzz_axis": "at 24° to its shortest bond (to Te)", "isotope": "17O", "quadrupole_coupling_size_MHz": 6.81, "highest_NQR_line_MHz": 1.92}, "O2": {"Vzz_1e21_V_per_m2": 14.3, "asymmetry": 0.1, "Vzz_axis": "towards a neighbouring Te", "isotope": "17O", "quadrupole_coupling_size_MHz": 8.87, "highest_NQR_line_MHz": 2.66}, "O3": {"Vzz_1e21_V_per_m2": 13.2, "asymmetry": 0.65, "Vzz_axis": "at 21° to its shortest bond (to Te)", "isotope": "17O", "quadrupole_coupling_size_MHz": 8.15, "highest_NQR_line_MHz": 2.28}, "O4": {"Vzz_1e21_V_per_m2": 11.4, "asymmetry": 0.56, "Vzz_axis": "at 17° to its shortest bond (to Te)", "isotope": "17O", "quadrupole_coupling_size_MHz": 7.05, "highest_NQR_line_MHz": 2.01}}}, "structure": {"cell": {"a": 12.897, "b": 5.966, "c": 10.019, "beta": 115.41}, "sites": [["Sr", "4e", 0, 0.4393, 0.25], ["Te", "4a", 0, 0, 0], ["Te", "8f", 0.2117, 0.0932, 0.857], ["O", "8f", 0.0826, 0.2078, 0.6623], ["O", "8f", 0.0938, 0.2336, 0.1112], ["O", "8f", 0.1043, 0.078, 0.4062], ["O", "8f", 0.1891, 0.3905, 0.9098]], "relaxed_in": "r²SCAN", "starting_structure": "a guess, made by putting other elements into another crystal's structure, and relaxing or resizing it with learned potentials"}, "ground_state": {"method": "r²SCAN", "program": "dft", "energy_above_hull_meV_per_atom": 0, "magnetic_order": "none"}, "notes_on_the_results": {"notes": ["By Löwdin's projections, O2's p orbital along the axis of Vzz holds 1.44 electrons, and the two across it 1.81 each on average; O3's p orbital along the axis of Vzz holds 1.45 electrons, and the two across it 1.80 each on average; O4's p orbital along the axis of Vzz holds 1.47 electrons, and the two across it 1.77 each on average. These counts move charge from anions to cations, so they compare only between sites with like neighbours, and to about 0.03 electron. In our tests such counts followed large changes of a gradient, but not always those of about 10%."]}, "run_times": {"this_property": ["r²SCAN single point with electric field gradients (24 atoms, 120 k-points): 12 s on 16 vCPUs (AMD EPYC).", "r²SCAN single point (24 atoms, 120 k-points): 12 s on 16 vCPUs (AMD EPYC).", "Together these used 6.4 vCPU-minutes."]}}